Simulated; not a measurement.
{"material": "amorphous Sn₇₂Si₂₈ oxide", "nominal_atomic_percent": {"O": 66.67, "Si": 9.33, "Sn": 24.0}, "how_its_cells_were_made": "The learned potential PET-MAD-S 1.6 cooled 6 melts of about 100 atoms (starting temperature 3400 to 4000 K) at 76 to 87 K/ps, with its pressure corrected to DFT's, to 45% of their starting temperature, and then to 300 K in a few ps. VASP, in r²SCAN+rVV10 without spin, then relaxed each glass's atoms and volume at 0 K. Springs kept the hot anions from pairing. So fast a quench leaves more disorder than a real glass has, and the composition may really crystallise or unmix.", "cell": "Number 5 of 6. One cell's values scatter about the glass's.", "atoms_in_the_cell": {"O": 68, "Si": 10, "Sn": 24}, "structure": {"method": "A learned potential's quench, last relaxed in r²SCAN+rVV10 by our DFT code.", "cubic_cell_side_angstrom": 11.013, "positions_angstrom": {"O": [[9.85, 9.51, 10.52], [6.57, 4.55, 1.66], [9.92, 7.55, 7.94], [10.43, 4.8, 9.82], [3.07, 10.95, 2.24], [0.2, 7.4, 5.41], [8.6, 2.9, 9.25], [4.92, 8.82, 6.3], [10.7, 1.46, 5.68], [2.56, 8.11, 7.54], [6.12, 2.64, 10.28], [9.21, 5.95, 1.54], [1.09, 8.83, 9.62], [6.52, 3.33, 7.83], [7.47, 8.91, 7.43], [1.35, 7.61, 2.78], [7.18, 5.03, 9.73], [6.54, 6.37, 3.81], [6.6, 4.86, 5.8], [3.77, 10.23, 8.27], [9.37, 10.7, 7.94], [3.79, 0.66, 5.93], [7.91, 7.67, 10.43], [2.18, 2.6, 6.66], [10.17, 1.14, 10.4], [7.78, 9.73, 1.69], [3.23, 9.48, 0.2], [1.17, 5.6, 7.99], [4.73, 5.25, 7.65], [0.08, 7.36, 0.5], [7.95, 0.73, 4.52], [9.81, 3.19, 0.98], [4.32, 7.55, 3.14], [0.78, 9.85, 1.15], [1.32, 2.13, 0.78], [9.45, 4.53, 7.35], [9.83, 8.22, 2.74], [0.04, 2.67, 8.31], [10.01, 0.72, 1.8], [1.3, 5.02, 1.05], [4.14, 3.88, 1.43], [10.9, 5.81, 3.17], [3.13, 6.48, 5.57], [7.41, 10.23, 9.97], [5.42, 10.34, 1.16], [7.54, 8.91, 4.74], [8.31, 4.21, 3.88], [4.68, 3.11, 6.01], [5.46, 10.27, 3.9], [8.75, 6.36, 5.34], [2.63, 2.26, 3.78], [1.65, 0.46, 9.33], [6.44, 0.36, 7.11], [2.94, 6.6, 9.67], [5.96, 7.0, 1.02], [2.99, 5.11, 3.24], [0.38, 3.19, 3.21], [2.97, 9.67, 4.45], [0.7, 4.79, 5.46], [2.64, 3.9, 9.74], [0.65, 10.81, 3.92], [1.1, 10.55, 6.64], [4.07, 1.9, 8.32], [3.98, 1.24, 0.18], [5.24, 8.56, 9.58], [7.4, 1.4, 1.34], [9.81, 9.9, 5.49], [5.4, 1.66, 2.92]], "Si": [[0.1, 10.93, 5.39], [3.91, 10.76, 0.83], [7.58, 5.4, 4.69], [10.65, 7.0, 2.04], [5.6, 4.17, 6.84], [0.3, 8.91, 10.98], [10.7, 1.83, 0.84], [7.09, 3.47, 9.31], [9.89, 3.74, 8.71], [3.7, 2.09, 6.79]], "Sn": [[2.98, 9.72, 6.45], [4.92, 5.75, 2.42], [8.82, 8.8, 8.91], [1.04, 2.84, 5.1], [3.93, 0.67, 3.92], [5.75, 9.79, 8.05], [1.32, 5.32, 10.11], [3.02, 6.15, 7.51], [7.57, 5.91, 0.38], [10.94, 0.73, 8.5], [6.96, 0.18, 2.92], [5.58, 8.3, 4.47], [10.56, 6.04, 6.84], [1.65, 6.25, 4.3], [9.77, 4.23, 2.6], [3.06, 8.64, 9.46], [1.69, 9.55, 2.85], [2.74, 2.0, 9.78], [7.96, 10.61, 6.14], [8.7, 0.04, 0.39], [2.2, 3.56, 2.08], [9.41, 8.11, 4.64], [6.43, 8.86, 0.24], [5.77, 2.68, 1.17]]}}, "density": {"method": "The volume that VASP's r²SCAN+rVV10 gave after the learned potential's quench.", "known_error": "It was 4% from the measured density (root mean square) in 45 oxide glasses and dense films.", "g_per_cm3": 5.24}, "thermal_conductivity": {"method": "Calculated by the harmonic theory of Allen and Feldman, in r²SCAN+rVV10 without spin, by our plane-wave PAW DFT code. That relaxed the cell's atoms again at its volume, to 0.003 eV/Å, and found its force constants by perturbation theory, at 500 eV and Γ. They were interpolated to 4×4×4 wavevectors, with the long-ranged forces of the Born charges. A mode's diffusivity sums its couplings to the others by the heat flux, and we gave that sum's delta function a Gaussian's standard deviation of 1.2 meV, which is four spacings of the lower half of the modes. The modes have Bose–Einstein statistics, and the structure is frozen at every temperature. Anharmonicity, the long free paths of sound waves, any electrons' heat and a film's interfaces are left out.", "known_error": "It usually reads low, and it failed its check on films. For about 55 bulk oxide glasses at room temperature, it gave a median 0.8 of the measured value, and 0.65 to 1.1 for eight in ten. About a quarter of those were measured as diffusivities, which we multiplied by our own heat capacities. For 19 oxide and nitride films the median was 0.8 too, but that range was 0.5 to 1.6, and it predicted the changes between one laboratory's films no better than assuming none. In–Zn and In–Ga–Zn oxides read 0.45 to 0.75, and no oxide of Hf or Zr could be checked. Other temperatures are nearly unchecked, and the cold values can be much lower still, as Si₃N₄'s was at 100 K.", "at_300_k_w_per_m_k": 0.634, "along_x_y_and_z_at_300_k_w_per_m_k": [0.666, 0.605, 0.631], "by_temperature_w_per_m_k": {"100 K": 0.361, "150 K": 0.471, "200 K": 0.546, "250 K": 0.597, "300 K": 0.634, "400 K": 0.681, "500 K": 0.707, "600 K": 0.723}}, "dielectric_response": {"method": "Perturbation theory in r²SCAN+rVV10 by our DFT code, on a shifted 2×2×2 mesh, with the ions' part from the harmonic modes at Γ. One soft mode can dominate that part in a cell.", "known_error": "These weren't themselves checked against measurements. In 356 oxide cells both constants were a median 2% above those of a method in VASP, whose static constant erred by about 25% against measured oxides. That one was 1.6 to 1.8 times too high for five of nine films with much La or Zr, and only 0.4 to 0.6 of the four highest measured constants, those of Nb₂O₅, SrTa₂O₆, LaLuO₃ and a bismuth borate.", "electronic_dielectric_constant": 3.6, "static_dielectric_constant": 11.0, "mean_born_charges_e": {"O": -1.9, "Si": 3.42, "Sn": 3.96}}, "run_times": ["r²SCAN+rVV10 relaxation, perturbation theory with a field and Allen–Feldman sums in our DFT code (102 atoms): 533 s on 16 vCPUs (AMD EPYC)."]}